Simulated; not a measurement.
{"formula": "La2Cu", "space_group": "I4/mmm", "property": "magnetic moments under pressure", "method": {"name": "r²SCAN, from cells of slightly less and more volume with the shape and atoms relaxed, at 0 K", "program": "dft", "known_error": "In our tests of r²SCAN on three strongly magnetic metals, the net moment's fall with pressure was within 12% of the measured one in two of them, but three times too small in YFe₂, and in 29 crystals whose d ln m/d ln V was 1 or more, another meta-GGA found no magnetic order in half, and typically differed by a factor of two in the rest."}, "notes": ["The remaining notes are on the crystal's structure and ground state.", "r²SCAN can give a metal moments that are too large, or that the real one lacks, and can choose the wrong order."], "caution": "The crystal's structure or ground state is in some doubt; see the notes after the results.", "structure": {"cell": {"a": 3.716, "c": 12.585}, "sites": [["La", "4e", 0, 0, 0.3623], ["Cu", "2a", 0, 0, 0]], "relaxed_in": "r²SCAN", "starting_structure": "a calculated one from the Alexandria database"}, "values": {"log_moment_slope_with_log_volume": 0.55, "hydrostatic_bulk_modulus_GPa": 38.5}, "ground_state": {"method": "r²SCAN", "program": "dft", "energy_above_hull_meV_per_atom": 35, "magnetic_order": "ferromagnetic"}, "notes_on_the_results": {"notes": ["With 2% less and more volume (steps of 0.02 in ln V), and the shape and atoms relaxed, in the same magnetic order, the pressure changes by +0.79 and −0.75 GPa, which is a bulk modulus of 38.5 GPa. Each 1% of volume changes a by 0.28% and c by 0.44%.", "The integral of the spin density's size, which is 0.50 μB per atom, changes by −1.37% when squeezed and by +0.83% when stretched, so d ln m/d ln V is 0.55. The net moment changes by −0.021 and +0.014 μB per formula unit.", "The remaining notes are on the crystal's structure and ground state.", "The crystal's relaxation began in space group C2/m with 6 atoms in the primitive cell, and ended within 0.03 Å of the higher symmetry of space group I4/mmm.", "The crystal lies 35 meV per atom above another structure of this formula, one built by analogy with a form of La₂Au, in space group Pnma."]}, "run_times": {"this_property": ["r²SCAN relaxation in a fixed cell, 7 runs (6 atoms, 525 k-points, spin-polarised): from 27 s (1 step) to 54 s (3 steps) on 16 vCPUs (AMD EPYC), summing to 4.4 min."]}}